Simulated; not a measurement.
{"formula": "La3Ni2Ga", "space_group": "P2_1/c", "property": "relaxed structure and formation energy", "method": {"name": "r²SCAN", "program": "dft", "known_error": "On alloys and other crystals with few anions or none in our tests, it missed measured formation enthalpies by 0.05 eV per atom and volumes by 1.5% on average. Its competing phases and elements may have used any of our builds. Put on one zero, their energies agreed within 0.13 meV per atom in nine of ten, but about one magnetic run in fifty ended in another state."}, "notes": ["A learned potential took the relaxation's first steps, and DFT finished it. No distortion of lower symmetry was looked for, except any that an order of spins or orbitals brings, so the crystal may be unstable against one.", "The hull is built from a list of measured and predicted phases of these elements, in the same method. Most of those were relaxed by a learned potential and then loosely by DFT, which in a few left the potential's cell as it was.", "In our tests the cohesive energies of 22 transition metals missed by 0.4 eV per atom on average, and a compound carries its elements' errors in proportion.", "The states at the Fermi level are averaged over about 0.1 eV.", "A label such as La1 counts that element's sites, in the structure's order.", "The formation energy is relative to double hcp La, ferromagnetic fcc Ni and α-Ga.", "Our list of phases has no other structure of this formula, so none was compared."], "structure": {"cell": {"a": 6.269, "b": 11.386, "c": 9.099, "beta": 112.76}, "sites": [["La", "4e", 0.1763, 0.2325, 0.3398], ["La", "4e", 0.2157, 0.5898, 0.9748], ["La", "4e", 0.3102, 0.5486, 0.5956], ["Ni", "4e", 0.1738, 0.5135, 0.2762], ["Ni", "4e", 0.3421, 0.132, 0.6346], ["Ga", "4e", 0.3997, 0.702, 0.3171]], "relaxed_in": "r²SCAN", "before_relaxation": {"source": "a calculated one from the Alexandria database", "space_group": "P2_1/c", "cell": {"a": 6.035, "b": 11.651, "c": 9.12, "beta": 110.59}, "sites": [["La", "4e", 0.1735, 0.2329, 0.3286], ["La", "4e", 0.2224, 0.5948, 0.9852], ["La", "4e", 0.3066, 0.5496, 0.6019], ["Ni", "4e", 0.1653, 0.5091, 0.2786], ["Ni", "4e", 0.3349, 0.13, 0.6247], ["Ga", "4e", 0.4101, 0.6975, 0.33]]}}, "values": {"formation_energy_eV_per_atom": -0.368, "energy_above_hull_meV_per_atom": 45, "cohesive_energy_eV_per_atom": 4.36, "band_gap_eV": 0.0, "states_at_fermi_level_per_eV_per_atom": 0.95, "unenhanced_sommerfeld_coefficient_mJ_per_K2_per_mol_of_atoms": 2.23, "density_g_per_cm3": 6.7, "volume_Å3_per_atom": 24.95, "magnetic_order": "none", "dimensions_of_bonding": 3, "is_polar": false, "nearest_neighbours_Å": {"Ni–Ga": 2.42, "La–Ni": 2.72}, "neighbours": {"La1": "4 Ni at 2.73 to 3.25 Å, 3 Ga (1 at 3.31, 1 at 3.35 and 1 at 3.49 Å) and 5 La at 3.59 to 3.93 Å", "La2": "5 Ni at 2.87 to 3.32 Å, 2 Ga at 3.14 and 3.21 Å and 7 La at 3.56 to 3.98 Å", "La3": "3 Ni (1 at 2.72, 1 at 2.75 and 1 at 3.07 Å), 3 Ga (1 at 3.30, 1 at 3.31 and 1 at 3.40 Å) and 4 La at 3.62 to 3.93 Å [1 more Ni at 3.72 Å]", "Ni1": "1 Ga at 2.52 Å, 1 Ni at 2.56 Å and 6 La at 2.72 to 3.25 Å", "Ni2": "1 Ga at 2.42 Å, 1 Ni at 2.56 Å and 6 La (4 at 2.73 to 2.91 and 2 at 3.28 to 3.32 Å)", "Ga": "2 Ni at 2.42 and 2.52 Å (173° apart) and 8 La at 3.14 to 3.49 Å"}, "lowest_mixture_of_other_formulas": [{"formula": "La12Ni6Ga", "space_group": "Im-3", "share_of_atoms": 0.528, "formation_energy_eV_per_atom": -0.27, "structure_is_from": "Alexandria"}, {"formula": "LaNiGa", "space_group": "P2_1/c", "share_of_atoms": 0.417, "formation_energy_eV_per_atom": -0.615, "structure_is_from": "the Materials Project"}, {"formula": "LaNi", "space_group": "Cmcm", "share_of_atoms": 0.056, "formation_energy_eV_per_atom": -0.264, "structure_is_from": "the Materials Project"}], "energy_above_that_mixture_meV_per_atom": 45}, "notes_on_the_results": {"notes": ["No lower state came from starting with parallel or opposed spins."]}, "run_times": {"relaxation_and_ground_state": ["The learned potential PET-OMat, first guess at the structure, which DFT may not use (24 atoms): 10 s on 4 vCPUs (AMD EPYC).", "r²SCAN single point, 22 runs: from 23 s (24 atoms, 60 k-points, light settings) to 3.1 min (24 atoms, 60 k-points, spin-polarised, light settings) on 16 vCPUs, summing to 33 min.", "r²SCAN relaxation (24 atoms, 72 k-points, 9 steps): 2.0 min on 16 vCPUs (Intel Xeon).", "r²SCAN single point with band energies (24 atoms, 80 k-points, bands at 135 k-points): 1.9 min on 16 vCPUs (Intel Xeon).", "Together these used 9.8 vCPU-hours."]}}